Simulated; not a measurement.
{"material": "amorphous Hf₆₇Ti₂₅Ta₈ oxide", "nominal_atomic_percent": {"Hf": 22.04, "O": 67.11, "Ta": 2.63, "Ti": 8.22}, "how_its_cells_were_made": "The learned potential PET-MAD-S 1.6 cooled 6 melts of about 99 atoms (starting temperature 3900 to 4400 K) at 86 to 96 K/ps, with its pressure corrected to DFT's, to 45% of their starting temperature, and then to 300 K in a few ps. VASP, in r²SCAN+rVV10 without spin, then relaxed each glass's atoms and volume at 0 K. Springs kept the hot anions from pairing. So fast a quench leaves more disorder than a real glass has, and the composition may really crystallise or unmix.", "cells": 6, "density": {"method": "The volume that VASP's r²SCAN+rVV10 gave after the learned potential's quench.", "known_error": "It was 4% from the measured density (root mean square) in 45 oxide glasses and dense films.", "g_per_cm3": 8.05}, "thermal_conductivity": {"method": "Calculated by the harmonic theory of Allen and Feldman, in r²SCAN+rVV10 without spin, by our plane-wave PAW DFT code. That relaxed each cell's atoms again at its volume, to 0.003 eV/Å, and found its force constants by perturbation theory, at 500 eV and Γ. They were interpolated to 4×4×4 wavevectors, with the long-ranged forces of the Born charges. A mode's diffusivity sums its couplings to the others by the heat flux, and we gave that sum's delta function a Gaussian's standard deviation of 1.1 to 1.2 meV, which is four spacings of the lower half of the modes. The modes have Bose–Einstein statistics, and the structure is frozen at every temperature. Anharmonicity, the long free paths of sound waves, any electrons' heat and a film's interfaces are left out.", "known_error": "It usually reads low, and it failed its check on films. For about 55 bulk oxide glasses at room temperature, it gave a median 0.8 of the measured value, and 0.65 to 1.1 for eight in ten. About a quarter of those were measured as diffusivities, which we multiplied by our own heat capacities. For 19 oxide and nitride films the median was 0.8 too, but that range was 0.5 to 1.6, and it predicted the changes between one laboratory's films no better than assuming none. In–Zn and In–Ga–Zn oxides read 0.45 to 0.75, and no oxide of Hf or Zr could be checked. Other temperatures are nearly unchecked, and the cold values can be much lower still, as Si₃N₄'s was at 100 K.", "numerical_tests": "In tests on three to fourteen oxide cells each, other k-points, a higher cutoff or HSE06 moved the value at 300 K by under 2%. Twice the atoms moved Al₂O₃'s by 2%, and SiO₂'s by −1 ± 8%. VASP's force constants, with our own sum, agreed within 3% in two cells.", "cautions": ["Some of these results are doubtful; see the notes after them."], "at_300_k_w_per_m_k": 0.859, "its_standard_error_over_the_cells": 0.02, "by_cell_at_300_k_w_per_m_k": {"1": 0.864, "2": 0.829, "3": 0.83, "4": 0.822, "5": 0.848, "6": 0.96}, "thermal_diffusivity_at_300_k_mm2_per_s": 0.336, "by_temperature_w_per_m_k": {"100 K": 0.404, "150 K": 0.568, "200 K": 0.695, "250 K": 0.79, "300 K": 0.859, "400 K": 0.947, "500 K": 0.997, "600 K": 1.03}, "notes_on_the_results": {"cautions": ["In cell 5, some interpolated modes away from Γ are imaginary, and are left out."]}}, "minimum_thermal_conductivity": {"method": "Cahill and Pohl's formula, for comparison, with the speeds of sound from Voigt's averages of VASP's r²SCAN+rVV10 elastic constants. For those a learned potential proposed how the ions follow a strain.", "known_error": "For about 75 oxides and nitrides, the value at 300 K was a median 1.0 times the measured one, and 0.7 to 1.6 for eight in ten. Such cells' Young's moduli average about a fifth under the measured ones, so the speeds are probably a tenth low.", "longitudinal_and_transverse_speeds_km_per_s": [4.86, 2.59], "at_300_k_w_per_m_k": 0.95, "at_high_temperature_w_per_m_k": 1.1}, "thermodynamics": {"method": "Our harmonic sums over the same r²SCAN+rVV10 modes of our DFT code, at constant volume.", "known_error": "They weren't checked against measurements. They leave out anharmonicity, expansion, the glass transition and the configurational entropy.", "heat_capacity_j_per_g_k": {"100 K": 0.129, "150 K": 0.195, "200 K": 0.248, "250 K": 0.288, "300 K": 0.317, "400 K": 0.355, "500 K": 0.376, "600 K": 0.389}, "vibrational_entropy_at_300_k_j_per_k_and_mole_of_atoms": 19.5, "zero_point_energy_mev_per_atom": 70.0}, "vibrations": {"method": "Our sums over the same harmonic r²SCAN+rVV10 modes and Allen–Feldman diffusivities of our DFT code, with the cells pooled. A participation ratio is 1 where all atoms share a mode's energy equally.", "known_error": "They weren't checked against measurements. In four cells of various glasses, VASP's wavenumbers agreed within about 5 cm⁻¹ (root mean square). So small a cell describes the lowest band poorly, and overstates a localised mode's participation ratio.", "columns": ["per cent of the modes", "their mean diffusivity in mm²/s", "per cent of the conductivity at 300 K", "their mean participation ratio at Γ", "per cent of the infrared intensity at Γ, by the Born charges of every cell"], "by_wavenumber_per_cm": {"0 to 50": [1.5, 0.885, 5.4, 0.19, 0.1], "50 to 100": [7.7, 0.471, 14.3, 0.23, 0.6], "100 to 150": [9.3, 0.381, 13.7, 0.25, 1.4], "150 to 200": [8.4, 0.325, 10.3, 0.34, 3.3], "200 to 250": [8.1, 0.27, 7.9, 0.38, 5.6], "250 to 300": [7.4, 0.286, 7.3, 0.38, 9.3], "300 to 350": [7.4, 0.306, 7.4, 0.37, 12.6], "350 to 400": [6.9, 0.308, 6.5, 0.36, 11.0], "400 to 450": [7.0, 0.304, 6.1, 0.35, 12.2], "450 to 500": [6.8, 0.296, 5.3, 0.34, 10.1], "500 to 550": [6.1, 0.281, 4.1, 0.31, 8.6], "550 to 600": [5.3, 0.289, 3.3, 0.28, 6.9], "600 to 650": [4.6, 0.309, 2.8, 0.28, 5.9], "650 to 700": [3.1, 0.333, 1.9, 0.28, 3.5], "700 to 750": [3.1, 0.331, 1.6, 0.29, 2.7], "750 to 800": [2.8, 0.28, 1.1, 0.22, 2.1], "800 to 850": [2.5, 0.199, 0.6, 0.14, 2.0], "850 to 900": [1.1, 0.153, 0.2, 0.08, 1.4], "900 to 950": [0.5, 0.09, 0.0, 0.05, 0.6], "950 to 1000": [0.1, 0.064, 0.0, 0.05, 0.1]}}, "dielectric_response": {"method": "Perturbation theory in r²SCAN+rVV10 by our DFT code, on a shifted 2×2×2 mesh, with the ions' part from the harmonic modes at Γ. One soft mode can dominate that part in a cell, so these are medians over every cell.", "known_error": "These weren't themselves checked against measurements. In 356 oxide cells both constants were a median 2% above those of a method in VASP, whose static constant erred by about 25% against measured oxides. That one was 1.6 to 1.8 times too high for five of nine films with much La or Zr, and only 0.4 to 0.6 of the four highest measured constants, those of Nb₂O₅, SrTa₂O₆, LaLuO₃ and a bismuth borate.", "electronic_dielectric_constant": 4.6, "static_dielectric_constant": 21.1, "mean_born_charges_e": {"Hf": 5.17, "O": -2.52, "Ta": 5.69, "Ti": 4.87}}, "run_times": ["r²SCAN+rVV10 relaxation, perturbation theory with a field and Allen–Feldman sums in our DFT code, 6 runs (97 to 104 atoms): 756 to 886 s each on 16 vCPUs (AMD EPYC)."]}